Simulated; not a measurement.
{"formula": "Ba2MnMoO6", "space_group": "Fm-3m", "property": "surface energy and band edges", "of": {"face": "(1 0 0)", "terminations": ["O, with 2 Ba at 0.13 Å beneath it as cut", "MnMoO4, with O at 1.93 Å beneath it as cut"]}, "method": {"name": "r²SCAN+U (U = 1.7 eV on Mn and 2.7 eV on Mo) on a slab", "program": "dft", "known_error": "Magnets with a gap are untested, and on ten faces of other crystals ionisation energies were on average 0.8 eV too low in r²SCAN and 0.4 eV off in HSE06, and up to 1.7 and 1.1 too low. No slab in those tests had a U."}, "notes": ["The slab was started in the crystal's magnetic order, and no other was tried at the face.", "The band edges are the crystal's own, and leave out the face's states in the gap, which either side may hold.", "The moments are sizes, for each element's outermost atoms, however deep those lie. Each is within a sphere whose radius is about 0.4 of its atom's shortest bond, so a change in that bond at the face changes the value by that alone.", "The cut breaks 23.8 Ba–O (2.90 Å), 3.0 Mn–O (2.18 Å) and 3.0 Mo–O (1.92 Å) bonds per nm², for the two new faces together.", "The slab's two sides differ, so its energy and stress are their means, and any pair of numbers is in the order of the terminations.", "With a U, the d or f electrons at a face may have several states, and no other was sought.", "The slab is bare and stoichiometric. A learned potential (PET-OMat) chose its cut and starting positions, from which r²SCAN+U relaxed it, with its middle held. A reconstruction may have been missed.", "The remaining notes are on the crystal's structure and ground state.", "In our tests on oxides of divalent Mn or Ni, the gap in r²SCAN with a U was mostly too narrow, by up to 1.8 eV.", "r²SCAN+U can choose the wrong magnetic order, or give one to a crystal that really has none."], "structure": {"cell": {"a": 8.202}, "sites": [["Ba", "8c", 0.25, 0.25, 0.25], ["Mn", "4a", 0, 0, 0], ["Mo", "4b", 0.5, 0.5, 0.5], ["O", "24e", 0.2653, 0, 0]], "relaxed_in": "r²SCAN+U (U = 1.7 eV on Mn and 2.7 eV on Mo)", "starting_structure": "a measured one from the Crystallography Open Database", "slab": {"atoms": 100, "thickness_A": 20.5, "surface_cell": {"a": 5.8, "b": 11.6, "gamma": 90.0}}}, "values": {"mean_surface_energy_J_per_m2": 1.09, "ionisation_energy_eV": [3.12, 5.54], "electron_affinity_eV": [1.59, 4.0], "filled_surface_states_above_valence_top_eV": 0.64, "mean_tensile_surface_stress_averaged_over_directions_N_per_m": 1.7, "outer_atoms_move_out_from_slab_middle_A": [{"O": -0.01}, {"O": -0.03, "Mn": 0.0, "Mo": -0.22}], "moment_within_spheres_of_topmost_atoms_μB": [{"Mn": 4.07}, {"Mn": 4.23}], "their_moment_within_spheres_in_the_crystal_μB": [{"Mn": 4.22}, {"Mn": 4.22}]}, "ground_state": {"method": "r²SCAN+U", "program": "dft", "energy_above_hull_meV_per_atom": 0, "magnetic_order": "antiferromagnetic"}, "notes_on_the_results": {"notes": ["A calculation of the band edges in HSE06 failed.", "Another cut of this face gives 1.15 J/m²."]}, "run_times": {"this_property": ["The learned potential PET-OMat, first guess at the structure, which DFT may not use (20 atoms): 13 s on 4 vCPUs (AMD EPYC).", "The learned potential PET-OMat, screening and relaxations of candidate slabs, 4 runs: from 55 s (at most 96 atoms, 1 face) to 2.7 min (at most 200 atoms, 2 faces) on 16 vCPUs, summing to 6.9 min.", "r²SCAN+U relaxation in a fixed cell, 8 runs (spin-polarised, cell with vacuum): from 54 s (60 atoms, 6 k-points, 4 steps) to 4.8 min (100 atoms, 8 k-points, 7 steps) on 16 vCPUs, summing to 24 min.", "r²SCAN+U single point, 14 runs (spin-polarised): from 7 s (20 atoms, 36 k-points) to 3.5 min (100 atoms, 15 k-points, cell with vacuum) on 16 vCPUs (AMD EPYC), summing to 20 min.", "r²SCAN+U single point, 3 runs (spin-polarised): from 42 s (40 atoms, 24 k-points) to 1.8 min (20 atoms, 135 k-points) on 4 vCPUs, summing to 3.2 min.", "r²SCAN+U single point with band energies, 4 runs (spin-polarised, cell with vacuum): from 3.8 min (100 atoms, 8 k-points, bands at 18 k-points) to 7.2 min (100 atoms, 15 k-points, bands at 18 k-points) on 16 vCPUs (AMD EPYC), summing to 19 min.", "r²SCAN+U single point with band energies (20 atoms, 36 k-points, bands at 1 k-point, spin-polarised): 18 s on 4 vCPUs (AMD EPYC).", "HSE06 single point with band energies (20 atoms, 36 k-points, bands at 1 k-point, spin-polarised): 36 s on 16 vCPUs (AMD EPYC).", "HSE06 single point, 2 runs (80 atoms, spin-polarised, cell with vacuum): 93 min (6 k-points) and 2.3 h (4 k-points) on 32 vCPUs (AMD EPYC).", "HSE06 single point, unfinished, 2 runs (60 atoms, 6 k-points, spin-polarised, cell with vacuum): 5.0 h each on 16 vCPUs (AMD EPYC).", "Together these used 303 vCPU-hours.", "These runs were for 4 cuts of its faces together."]}}